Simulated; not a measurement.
{"formula": "SnV3O8", "space_group": "Cm", "property": "Bader charges", "method": {"name": "r²SCAN+U (U = 1 eV on V), with Bader's analysis of the density", "program": "our DFT code", "known_error": "In our tests on over 100 crystals, our DFT code's and VASP's mean charges of an element differed by 0.01 e in the median, and by about 0.3 e at most, in perchlorates, where our DFT code's match a calculation with all the electrons."}, "notes": ["Sites are numbered by element in the order of the structure's list, and are given only where an element's atoms differ by 0.05 e or more.", "A Bader charge is not an oxidation state: in a salt it's usually smaller, and in an alloy it also counts how the atoms share the space.", "Our own script averages the atoms' charges, and gives any maximum of the density on a bond between two like atoms of a non-metal or metalloid to those atoms.", "The values leave out spin–orbit coupling.", "The remaining notes are on the crystal's structure and ground state.", "Another structure of this formula, one from Alexandria in space group P2, lies 34 meV per atom below the crystal.", "r²SCAN+U can choose the wrong magnetic order, or give one to a crystal that really has none.", "A U can give moments to a compound with one d electron that really has none, as it does the metal SrVO₃, and VO₂, whose ions really pair."], "structure": {"cell": {"a": 12.307, "b": 3.791, "c": 6.545, "beta": 106.84}, "sites": [["Sn", "2a", 0, 0, 0], ["V", "2a", 0.0944, 0, 0.5821], ["V", "2a", 0.2945, 0, 0.9744], ["V", "2a", 0.3952, 0, 0.563], ["O", "2a", 0.0702, 0, 0.3142], ["O", "2a", 0.1415, 0, 0.9175], ["O", "2a", 0.2566, 0, 0.6703], ["O", "2a", 0.337, 0, 0.3041], ["O", "2a", 0.4577, 0, 0.9442], ["O", "2a", 0.5587, 0, 0.5998], ["O", "2a", 0.8306, 0, 0.0026], ["O", "2a", 0.938, 0, 0.6419]], "relaxed_in": "r²SCAN+U (U = 1 eV on V)", "starting_structure": "a calculated one from the Alexandria database"}, "values": {"mean_charges_e": {"Sn": 2.65, "V": 2.2, "O": -1.16}, "charges_of_unlike_sites_e": {"V1": 2.25, "V2": 2.17, "V3": 2.17, "O1": -1.07, "O2": -1.2, "O3": -1.11, "O4": -0.96, "O5": -1.32, "O6": -1.14, "O7": -1.2, "O8": -1.24}, "mean_basin_volumes_Å3": {"Sn": 9.9, "V": 7.3, "O": 14.0}}, "ground_state": {"method": "r²SCAN+U", "program": "our DFT code", "energy_above_hull_meV_per_atom": 75, "magnetic_order": "ferromagnetic"}, "run_times": {"this_property": ["Our DFT code, r²SCAN+U single point with Bader charges (12 atoms, 270 k-points, spin-polarised): 34 s on 16 vCPUs (AMD EPYC)."]}}